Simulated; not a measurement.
{"formula": "C20H32O2Si4", "space_group": "P-1", "property": "spin–orbit splittings at the band edges", "method": {"name": "r²SCAN with spin–orbit coupling", "program": "dft", "known_error": "In our tests on 11 semiconductors with no atom heavier than tellurium, r²SCAN's split-off energies were typically 5% under the measured ones (in Carrier and Wei, arXiv:cond-mat/0403409), while its gaps are usually too narrow, and its spin splittings have had only one test against measurement (Sakano et al., arXiv:1205.3005)."}, "notes": ["The bands, and so the gap, were made self-consistent with spin–orbit coupling, with no atom moved.", "The crystal has an inversion, which with time reversal keeps every level twofold, so no band's spins are split.", "Coordinates of k are in the reciprocal axes of the conventional cell.", "The remaining notes are on the crystal's structure and ground state.", "In a crystal of molecules, the gap in r²SCAN+rVV10 was typically 35 to 45% narrower than by G₀W₀ in our tests."], "values": {"r²SCAN_gap_without_the_coupling_eV": 4.17, "r²SCAN_gap_with_the_coupling_eV": 4.17, "valence_top_at": "zone-boundary point k = (0.5, 0, 0)", "conduction_bottom_at": "zone-boundary point k = (0.5, 0.5, 0.5)", "valence_spin_splitting_meV": 0, "valence_spin_splitting_coefficient_α_eV_Å": 0, "conduction_spin_splitting_meV": 0, "conduction_spin_splitting_coefficient_α_eV_Å": 0}, "structure": {"cell": {"a": 6.255, "b": 8.309, "c": 11.403, "alpha": 80.52, "beta": 87.21, "gamma": 70.56}, "sites": [["H", "2i", 0.0331, 0.305, 0.16], ["H", "2i", -0.0011, 0.8194, 0.2852], ["H", "2i", 0.1015, 0.8556, 0.4726], ["H", "2i", 0.126, 0.2916, 0.3663], ["H", "2i", 0.1564, 0.2622, 0.0212], ["H", "2i", 0.1541, 0.5971, 0.2915], ["H", "2i", 0.1141, 0.738, 0.154], ["H", "2i", 0.1962, 0.4281, 0.0874], ["H", "2i", 0.1439, 0.9499, 0.8752], ["H", "2i", 0.1852, 0.3916, 0.7839], ["H", "2i", 0.1752, 0.3355, 0.5681], ["H", "2i", 0.1505, 0.8954, 0.6754], ["H", "2i", 0.3316, 0.5383, 0.731], ["H", "2i", 0.2925, 0.7344, 0.9369], ["H", "2i", 0.3838, 0.4192, 0.8762], ["H", "2i", 0.3229, 0.9066, 0.9996], ["Si", "2i", 0.4449, 0.1384, 0.1798], ["Si", "2i", 0.4186, 0.7599, 0.2727], ["C", "2i", 0.1839, 0.2981, 0.1059], ["C", "2i", 0.1449, 0.7272, 0.249], ["C", "2i", 0.2971, 0.2586, 0.4006], ["C", "2i", 0.2724, 0.8229, 0.5068], ["C", "2i", 0.3248, 0.2832, 0.5158], ["C", "2i", 0.3479, 0.413, 0.7845], ["C", "2i", 0.3004, 0.8464, 0.6222], ["C", "2i", 0.3046, 0.8644, 0.9159], ["C", "2i", 0.4838, 0.1905, 0.3294], ["C", "2i", 0.4591, 0.7609, 0.4342], ["O", "2i", 0.4125, 0.9479, 0.1978]], "relaxed_in": "r²SCAN+rVV10", "starting_structure": "a measured one from the Crystallography Open Database"}, "ground_state": {"method": "r²SCAN+rVV10", "program": "dft", "energy_above_hull_meV_per_atom": 95, "magnetic_order": "none"}, "notes_on_the_results": {"notes": ["Without the coupling, neither edge is a threefold level that lies clear of the other bands, so no split-off energy is given.", "The remaining notes are on the crystal's structure and ground state.", "Its volume ends 10% smaller than in the measured structure from which it began. The calculation leaves out thermal and zero-point expansion."]}, "run_times": {"this_property": ["r²SCAN single point, 2 runs (58 atoms): 10 s (24 k-points) and 56 s (80 k-points) on 16 vCPUs.", "r²SCAN single point with band energies, 3 runs (58 atoms, 24 k-points): from 12 s (bands at 30 k-points) to 23 s (bands at 111 k-points) on 16 vCPUs (AMD EPYC), summing to 55 s.", "r²SCAN+SOC single point with band energies (58 atoms, 24 k-points, with a search for the band edges over many further k-points): 29 s on 16 vCPUs (AMD EPYC).", "Together these used 40 vCPU-minutes."]}}